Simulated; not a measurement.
{"formula": "Fr2AgSbCl6", "space_group": "Fm-3m", "property": "refractive index and optical absorption", "method": {"name": "r²SCAN+rVV10 by independent particles, moved to HSE06's gap, without excitons, local fields, phonons or spin–orbit coupling", "program": "dft", "known_error": "In our tests on 54 crystals with direct gaps over 1.2 eV, it missed the refractive index measured below the gap by 3% on average, while Abbe numbers were about a quarter too high, and absorption near the edge was often only half the measured."}, "notes": ["The onsets share the error of HSE06's gap. In our tests on 80 compounds of Cu or Ag, HSE06 missed the measured gap by 0.35 eV on average, and was usually too narrow.", "Coordinates of k are in the reciprocal axes of the conventional cell.", "The remaining notes are on the crystal's structure and ground state.", "Nearly all the compounds of Fr from which the hull is built are copies of like elements' compounds, so a missing competing phase is likelier than usual.", "r²SCAN+rVV10 puts Cu's and Ag's filled d levels too high, so such a compound's gap is typically 1 to 2 eV too narrow, and can close."], "caution": "Some of these results are doubtful; see the notes after them.", "values": {"refractive_index_at_long_wavelengths": 2.09, "electronic_permittivity": 4.35, "refractive_index_at_589_nm": 2.23, "abbe_number": null, "onset_of_direct_absorption_at_1_per_μm_eV": 3.27, "onset_above_band_gap_eV": 1.09, "onset_of_direct_absorption_at_10_per_μm_eV": 3.27, "direct_absorption_at_589_nm_per_μm": 0, "efficiency_of_an_ideal_solar_cell_0.5_μm_thick_by_direct_absorption_percent": 1.5}, "structure": {"cell": {"a": 10.664}, "sites": [["Fr", "8c", 0.25, 0.25, 0.25], ["Ag", "4a", 0, 0, 0], ["Sb", "4b", 0.5, 0.5, 0.5], ["Cl", "24e", 0.2516, 0, 0]], "relaxed_in": "r²SCAN+rVV10", "starting_structure": "a guess, made by putting other elements into another crystal's structure, with its cell estimated from like compounds, by learned potentials and a fit to DFT's volumes"}, "ground_state": {"method": "r²SCAN+rVV10", "program": "dft", "energy_above_hull_meV_per_atom": 0, "magnetic_order": "none"}, "notes_on_the_results": {"notes": ["Every transition is moved up by 0.61 eV, which makes the least direct gap 3.27 eV, as in HSE06. The band gap in HSE06 is 2.18 eV, and without phonons nothing is absorbed between the two.", "The transition across r²SCAN+rVV10's least direct gap, at a point near k = (0.78, 0.44, 0.22), is allowed: its Kane energy 2|p|²/m is 2.23 eV, as a mean over polarisations.", "Up to 10 eV, the mean ε₂, smoothed by 0.1 eV, has peaks of 5.3 at 3.4 eV, 5.4 at 4.5 eV, 1.8 at 6.6 eV and 2.8 at 8.1 eV.", "The index rises by 0.1468 from 656 to 486 nm, for an Abbe number of 8.4, which doesn't count, since with phonons the crystal would absorb some of that light across its indirect gap.", "Sunlight (AM1.5G) offers 11.0 mA/cm² above the band gap of 2.18 eV, of which a film 500 nm thick on a mirror, with no reflection at its front, absorbs 0.9 by direct transitions. With only the radiative loss of a perfect absorber with that gap, a film's efficiency would be 1.5%. With so indirect a gap a real film also absorbs with a phonon's help, as silicon does, and could be far more efficient.", "Spin–orbit coupling, which is left out, narrows the least direct gap by 0.08 eV, and may move the onsets by as much."]}, "run_times": {"this_property": ["HSE06 single point with band energies (10 atoms, 3×3×3 k-mesh, bands at 4 k-points): 28 s on 16 vCPUs (Intel Xeon).", "r²SCAN+rVV10 single point with independent-particle optics, 2 runs (10 atoms, 4×4×4 k-mesh): 34 s (1 k-point for the optics, 23 empty bands) and 2.9 min (54 empty bands, k·p interpolation between the k-points) on 4 vCPUs (Intel Xeon).", "Together these used 21 vCPU-minutes."]}}